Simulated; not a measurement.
{"formula": "Sc3OCl7", "space_group": "P3m1", "property": "one free layer's structure and bands, and the energy to peel it off the crystal", "method": {"name": "r²SCAN+rVV10, with HSE06 for the gap that is marked so", "program": "dft", "known_error": "In our tests its exfoliation energies lay within the wide scatter of measurements for three crystals and 35% under the one measurement for a fourth, the gaps of 11 monolayers were on average a fifth narrower than tunnelling spectra give on a substrate (which itself narrows them), and the ionisation energies of three dichalcogenides were within 0.15 eV of the usual values on a substrate, so that with the narrow gaps their affinities came out 0.4 to 0.6 eV too large, while wide-gap BN's ionisation energy was 1.5 eV too small. Those tests were all without HSE06."}, "notes": ["The layer is polar, so its ionisation energies and affinities are for its lower face and then its upper one, by the heights in its structure.", "The layer's values leave out spin–orbit coupling.", "The shortest contact between the crystal's layers is Cl–Cl.", "The layer was relaxed with about 14 Å of vacuum between its images, keeping its symmetry, and wasn't tested for distortions or unstable vibrations. Its cell is converged to about 0.3% by its stress, with any steps made between relaxations in fixed cells.", "The space group and the ground state are the bulk crystal's, as are the sizes of the errors in the later notes, though their warnings about the method hold for the layer too.", "The remaining notes are on the crystal's structure and ground state.", "The gap of a halide in r²SCAN+rVV10 is typically 25 to 35% too narrow, by our tests."], "caution": "Some of these results are doubtful; see the notes after them.", "values": {"exfoliation_energy_meV_per_Å2": 11.7, "exfoliation_energy_meV_per_atom": 46, "layer_band_gap_eV": 3.86, "layer_gap_is_direct": null, "layer_least_direct_gap_eV": 3.89, "layer_least_direct_gap_at": "Γ", "layer_band_gap_hse06_eV": 4.97, "layer_ionisation_energy_eV": [8.05, 8.2], "layer_electron_affinity_eV": [4.19, 4.34], "layer_step_in_vacuum_level_eV": 0.15, "layer_magnetic_order": "none", "layer_thickness_between_outermost_nuclei_Å": 2.86, "layer_strain_when_freed_percent": 0.0, "layer_spacing_in_the_crystal_Å": 5.83, "shortest_contact_between_layers_Å": 3.61}, "structure": {"free_layer": {"layer_group_in_its_standard_setting": "p3m1", "cell": {"a": 7.085, "b": 7.085, "gamma": 120.0}, "columns": ["element", "x", "y", "height_Å"], "atoms": [["Sc", 0.3077, 0.1538, -0.072], ["Sc", 0.8462, 0.1538, -0.072], ["Sc", 0.8462, 0.6923, -0.072], ["O", 0.0, 0.0, -0.764], ["Cl", 0.5032, 0.0064, -1.432], ["Cl", 0.5032, 0.4968, -1.432], ["Cl", 0.9936, 0.4968, -1.432], ["Cl", 0.6667, 0.3333, 1.379], ["Cl", 0.1676, 0.3352, 1.432], ["Cl", 0.1676, 0.8324, 1.432], ["Cl", 0.6648, 0.8324, 1.432]], "relaxed_in": "r²SCAN+rVV10"}, "bulk_crystal": {"cell": {"a": 7.085, "c": 5.83}, "sites": [["Sc", "3d", 0.1538, 0.8462, 0], ["O", "1a", 0, 0, 0.1185], ["Cl", "1b", "1/3", "2/3", 0.7524], ["Cl", "3d", 0.4977, 0.5023, 0.2303], ["Cl", "3d", 0.833, 0.167, 0.7399]], "relaxed_in": "r²SCAN+rVV10", "starting_structure": "a calculated one from the Alexandria database"}}, "ground_state": {"method": "r²SCAN+rVV10", "program": "dft", "energy_above_hull_meV_per_atom": 51, "magnetic_order": "none"}, "notes_on_the_results": {"notes": ["The layer's gap comes out indirect, with its valence top at M and its conduction bottom at Γ, but by under 0.1 eV, too little for the method to settle.", "In HSE06, by the DFT code, at the same positions and without spin–orbit coupling or a dipole correction, the layer's gap is 4.97 eV, direct or nearly so. The crystal's gap in HSE06 is 4.96 eV."]}, "run_times": {"this_property": ["r²SCAN+rVV10 single point, 7 runs (11 atoms): from 5 s to 26 s (both of those: 80 k-points) on 4 vCPUs, summing to 82 s.", "r²SCAN+rVV10 single point (11 atoms, 80 k-points): 12 s on 16 vCPUs (Intel Xeon).", "r²SCAN+rVV10 relaxation in a fixed cell, 2 runs (11 atoms, 16 k-points, cell with vacuum, 5 steps): 24 to 31 s each on 4 vCPUs (Intel Xeon).", "r²SCAN+rVV10 single point with band energies (11 atoms, 16 k-points, bands at 14 k-points, cell with vacuum): 42 s on 4 vCPUs (Intel Xeon).", "r²SCAN+rVV10 single point with band energies (11 atoms, 16 k-points, bands at 17 k-points, cell with vacuum): 4 s on 16 vCPUs (AMD EPYC).", "HSE06 single point with band energies, 2 runs (11 atoms, bands at 2 k-points): 18 s (36 k-points) and 28 s (9 k-points, cell with vacuum) on 16 vCPUs (Intel Xeon).", "Together these used 28 vCPU-minutes."]}}